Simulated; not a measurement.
{"formula": "Ag2Al2Te3Se", "space_group": "C2", "property": "dielectric response", "method": {"name": "r²SCAN perturbation theory for the field, and r²SCAN+rVV10 finite displacements for the vibrations, at 0 K", "program": "dft"}, "notes": ["The indices and the reflectance, at normal incidence, hold well below the gap and above the vibrations, and the polarisability is by Clausius and Mossotti's relation. A single permittivity is a mean over directions, and the single index and the reflectance follow from the mean electronic permittivity. The principal indices are listed lowest first, and the birefringence is their spread.", "Tensors have x along a and y in the plane of a and b, and a Born tensor is that of the atom at its site's listed position, with a row for each direction of the field. An element's sites are numbered in the structure's order.", "The listed frequencies are harmonic, at Γ and transverse, with each degenerate set given once. Stability away from Γ wasn't calculated.", "The static permittivity is for a cell that keeps its shape, so it leaves out any part from a piezoelectric strain.", "The values leave out spin–orbit coupling.", "The remaining notes are on the crystal's structure and ground state.", "r²SCAN+rVV10 puts Cu's and Ag's filled d levels too high, so such a compound's gap is typically 0.6 to 1.1 eV too narrow, and can close.", "With spin–orbit coupling a gap in r²SCAN+rVV10 is usually too narrow, so it needn't be nearer the real one than the gap without."], "structure": {"cell": {"a": 13.175, "b": 6.289, "c": 6.218, "beta": 117.11}, "sites": [["Ag", "4c", 0.1188, 0, 0.8582], ["Al", "4c", 0.1205, 0.4774, 0.3822], ["Te", "2a", 0, 0.7102, 0], ["Te", "4c", 0.25, 0.7346, 0.7307], ["Se", "2b", 0, 0.27, 0.5]], "relaxed_in": "r²SCAN+rVV10", "starting_structure": "a calculated one from the Open Quantum Materials Database"}, "values": {"static_permittivity": 9.25, "electronic_permittivity": 7.27, "ionic_permittivity": 1.97, "refractive_index": 2.7, "principal_refractive_indices": [2.669, 2.71, 2.712], "birefringence": 0.043, "reflectance_below_the_gap": 0.211, "electronic_polarisability_Å3_per_formula_unit": 37.0, "static_permittivity_tensor": [[9.07, 0, 0], [0, 9.28, 0], [0, 0, 9.39]], "electronic_permittivity_tensor": [[7.14, 0, -0.05], [0, 7.35, 0], [-0.05, 0, 7.33]], "born_charges_e": [{"site": "Ag", "mean": 1.09, "tensor": [[0.94, 0.05, -0.08], [-0.03, 1.18, -0.02], [-0.06, -0.12, 1.14]]}, {"site": "Al", "mean": 2.5, "tensor": [[2.56, 0.07, 0.07], [-0.08, 2.44, 0.14], [0.04, -0.16, 2.5]]}, {"site": "Te1", "mean": -1.67, "tensor": [[-1.09, 0, -0.13], [0, -1.6, 0], [-0.23, 0, -2.33]]}, {"site": "Te2", "mean": -1.68, "tensor": [[-1.6, -0.47, -0.14], [-0.58, -1.82, -0.26], [-0.13, -0.27, -1.61]]}, {"site": "Se", "mean": -2.15, "tensor": [[-2.73, 0, 0.45], [0, -2.0, 0], [0.53, 0, -1.72]]}], "infrared_active_frequencies_cm-1": [27, 29, 56, 58, 77, 81, 122, 123, 128, 132, 135, 138, 149, 152, 167, 289, 300, 316, 317, 327, 343], "permittivity_that_each_adds": [0.02, 0.02, 0.0, 0.0, 0.06, 0.09, 0.1, 0.09, 0.0, 0.11, 0.0, 0.06, 0.12, 0.01, 0.0, 0.4, 0.19, 0.09, 0.11, 0.39, 0.1], "other_optical_frequencies_cm-1": [], "highest_polar_longitudinal_frequency_cm-1": 354}, "ground_state": {"method": "r²SCAN+rVV10", "program": "dft", "energy_above_hull_meV_per_atom": 15, "magnetic_order": "none"}, "notes_on_the_results": {"notes": ["Of the 1.97 that the ions add to the mean permittivity, 0.40 comes from the vibration at 289 cm⁻¹ (kinetic energy 81% Al and 19% Te), 0.39 from that at 327 cm⁻¹ (83% Al and 11% Se) and 0.19 from that at 300 cm⁻¹ (84% Al and 16% Te). The lowest vibration that adds 0.1 or more is at 132 cm⁻¹ (69% Te and 28% Ag), and adds 0.11. The polar vibrations' mean frequency, weighted by what each adds and taken over inverse squares, is 172 cm⁻¹. That leaves out those under 77 cm⁻¹, which together add only 0.04.", "The lowest optical vibration's kinetic energy is 58% Ag and 34% Te, and the highest one's 90% Al."], "on_the_method": {"known_error": "In our tests against measurements, in r²SCAN, electronic permittivities over 5, in transition metals' compounds, were typically 16% too high (12 crystals), and static ones under 20 in those compounds were 13% off (10, mostly measured at room temperature)."}}, "run_times": {"this_property": ["r²SCAN+rVV10 finite-difference Γ-point phonons with their ground state (8 atoms, 72 k-points): 73 s on 16 vCPUs (AMD EPYC).", "r²SCAN DFPT permittivity and Born charges with their ground state (8 atoms, 72 k-points, 6×6×6 k-mesh for the density and further k-points of its own for the field's response): 59 s on 16 vCPUs (AMD EPYC).", "Together these used 35 vCPU-minutes."]}}